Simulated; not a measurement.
{"formula": "Sr3PbTe4", "space_group": "Pmmm", "property": "electric field gradients and quadrupole couplings", "method": {"name": "r²SCAN+rVV10", "program": "dft", "known_error": "In our tests on 74 crystals, 83 quadrupole couplings of various elements lay typically 10% from the measured ones, and within 25% four times in five, though small ones can be far off."}, "notes": ["The gradients are for atoms at rest. Vzz is the tensor's principal value of largest size. A coupling is the size of eQVzz/h, for the isotope's tabulated quadrupole moment Q (Stone, IAEA, INDC(NDS)-0833, 2021). A site's number counts its element's sites in the structure's order.", "Spin–orbit coupling is left out, which can move the gradients at and beside Pb and Te. In our tests it moved some heavy elements' by next to nothing, and Bi's in Bi₂Se₃ by over half.", "We haven't compared a gradient at Pb with measurement, so the known error doesn't cover it.", "The remaining notes are on the crystal's structure and ground state.", "Without spin–orbit coupling, the gap in r²SCAN+rVV10 of a compound of Pb, Bi or Po can be far wider than the real one, as it is in PbTe and Bi₂Te₃.", "With spin–orbit coupling a gap in r²SCAN+rVV10 is usually too narrow, so it needn't be nearer the real one than the gap without."], "caution": "Some of these results are doubtful; see the notes after them.", "structure": {"cell": {"a": 4.687, "b": 6.623, "c": 9.388}, "sites": [["Sr", "1a", 0, 0, 0], ["Sr", "2t", 0.5, 0.5, 0.2515], ["Pb", "1c", 0, 0, 0.5], ["Te", "1e", 0, 0.5, 0], ["Te", "1g", 0, 0.5, 0.5], ["Te", "2s", 0.5, 0, 0.2538]], "relaxed_in": "r²SCAN+rVV10", "starting_structure": "a guess, made by putting other elements into another crystal's structure, and relaxing or resizing it with learned potentials"}, "values": {"sites": {"Sr1": {"Vzz_1e21_V_per_m2": -1.07, "asymmetry": 0.25, "Vzz_axis": "along b (towards a neighbouring Te)", "isotope": "87Sr", "quadrupole_coupling_size_MHz": 7.91, "highest_NQR_line_MHz": 1.31}, "Sr2": {"Vzz_1e21_V_per_m2": 0.019, "asymmetry": 0.47, "Vzz_axis": "along a", "isotope": "87Sr", "quadrupole_coupling_size_MHz": 0.141, "highest_NQR_line_MHz": 0.023}, "Pb": {"Vzz_1e21_V_per_m2": 1.03, "asymmetry": 0.83}, "Te1": {"Vzz_1e21_V_per_m2": -0.192, "asymmetry": 0.29}, "Te2": {"Vzz_1e21_V_per_m2": 23.7, "asymmetry": 0.0}, "Te3": {"Vzz_1e21_V_per_m2": -11.7, "asymmetry": 0.04}}}, "ground_state": {"method": "r²SCAN+rVV10", "program": "dft", "energy_above_hull_meV_per_atom": 12, "magnetic_order": "none"}, "notes_on_the_results": {"notes": ["Where the asymmetry is near 1, Vzz's sign and axis say little."]}, "run_times": {"this_property": ["r²SCAN+rVV10 single point with electric field gradients (8 atoms, 120 k-points): 37 s on 4 vCPUs (Intel Xeon)."]}}